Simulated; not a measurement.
{"formula": "CsBa2SnS4Cl", "space_group": "I4/mcm", "property": "relaxed structure and formation energy", "method": {"name": "r²SCAN+rVV10", "program": "dft", "known_error": "On compounds with a large volume per atom in our tests, it missed measured formation enthalpies by 0.06 eV per atom and volumes by 1.7% on average. Its competing phases and elements may have used one too. Put on one zero, their energies agreed within 0.13 meV per atom in nine of ten, but about one magnetic run in fifty ended in another state."}, "notes": ["A learned potential took the relaxation's first steps, and DFT finished it. No distortion of lower symmetry was looked for, except any that an order of spins or orbitals brings, so the crystal may be unstable against one.", "The values with spin–orbit coupling rest on a further run, with no atom moved. All the others leave it out.", "The hull is built from a list of measured and predicted phases of these elements, in the same method. Most of those were relaxed by a learned potential and then loosely by DFT, which in a few left the potential's cell as it was.", "The gap in r²SCAN+rVV10 is typically 20 to 30% too narrow, by our tests."], "structure": {"cell": {"a": 8.719, "c": 14.182}, "sites": [["Cs", "4a", 0, 0, 0.25], ["Ba", "8h", 0.1607, 0.6607, 0], ["Sn", "4b", 0, 0.5, 0.25], ["S", "16l", 0.1448, 0.6448, 0.3616], ["Cl", "4c", 0, 0, 0]], "relaxed_in": "r²SCAN+rVV10", "before_relaxation": {"source": "a calculated one from the Open Quantum Materials Database", "space_group": "I4/mcm", "cell": {"a": 8.864, "c": 14.306}, "sites": [["Cs", "4a", 0, 0, 0.25], ["Ba", "8h", 0.1609, 0.6609, 0], ["Sn", "4b", 0, 0.5, 0.25], ["S", "16l", 0.1429, 0.6429, 0.3627], ["Cl", "4c", 0, 0, 0]]}}, "values": {"formation_energy_eV_per_atom": -1.864, "energy_above_hull_meV_per_atom": 0, "cohesive_energy_eV_per_atom": 4.34, "band_gap_eV": 2.71, "gap_is_direct": false, "least_direct_gap_eV": 2.78, "density_g_per_cm3": 4.25, "volume_Å3_per_atom": 29.95, "magnetic_order": "none", "formation_energy_with_spin_orbit_eV_per_atom": -1.863, "band_gap_with_spin_orbit_eV": 2.71, "least_direct_gap_with_spin_orbit_eV": 2.79, "dimensions_of_bonding": 3, "is_polar": false, "nearest_neighbours_Å": {"Sn–S": 2.39, "Ba–S": 3.1, "Ba–Cl": 3.27, "Cs–Cl": 3.55}, "neighbours": {"Cs": "2 Cl at 3.55 Å and 8 S at 3.70 Å", "Ba": "6 S (2 at 3.10 and 4 at 3.31 Å) and 2 Cl at 3.27 Å", "Sn": "4 S at 2.39 Å [SnS₄ tetrahedron, angles 97 to 116°]", "S": "1 Sn at 2.39 Å, 3 Ba (1 at 3.10 and 2 at 3.31 Å) and 2 Cs at 3.70 Å", "Cl": "4 Ba at 3.27 Å and 2 Cs at 3.55 Å"}, "shortest_distances_of_other_pairs_Å": {"Ba–Ba": 3.96}, "lowest_mixture_of_other_formulas": [{"formula": "Ba2SnS4", "space_group": "P2_1/c", "share_of_atoms": 0.778, "formation_energy_eV_per_atom": -1.707, "structure_is_from": "the Materials Project"}, {"formula": "CsCl", "space_group": "Pm-3m", "share_of_atoms": 0.222, "formation_energy_eV_per_atom": -2.341, "structure_is_from": "the Materials Project"}], "energy_above_that_mixture_meV_per_atom": -16}, "measured": ["Measured on CsBa2SnS4Cl (α, monoclinic): band gap 2.6 eV.", "Measured on CsBa2SnS4Cl (α, monoclinic): density 4.182 g/cm³ (X-ray density).", "Measured on CsBa2SnS4Cl (β, tetragonal): density 4.438 g/cm³ (X-ray density).", "Measured on CsBa2SnS4Cl (P21/c): volume 30.44 Å³/atom (153 K, diffraction)."], "notes_on_the_results": {"notes": ["Through its 6 S and 2 Cl, Ba shares faces with 5 Ba, edges with 2 Sn, and corners with 2 Ba and 2 Sn. Through its 4 S, Sn shares edges with 4 Ba, and corners with 4 Ba. That count leaves out Cs.", "The formation energy is relative to bcc Cs, bcc Ba, grey Sn, orthorhombic S₈ and Cl₂ molecules.", "Another structure of this formula, a measured one (COD 1561913) in space group P2_1/c, lies 2 meV per atom below the crystal, which counts as a tie, and its volume is about 2% larger.", "No moments survive from a start with parallel spins.", "The band gap is indirect, from the zone-boundary point k = (0.5, 0.5, 0) to the zone-boundary point k = (0, 0, 1). The least direct gap lies at the zone-boundary point k = (0, 0, 1). Here k is in the reciprocal axes of the conventional cell."]}, "run_times": {"relaxation_and_ground_state": ["r²SCAN+rVV10 single point, 3 runs (18 atoms): from 13 s (16 k-points, spin-polarised) to 19 s (16 k-points) on 4 vCPUs (AMD EPYC), summing to 47 s.", "r²SCAN+rVV10 relaxation (18 atoms, 16 k-points, 6 steps): 18 s on 4 vCPUs (AMD EPYC).", "r²SCAN+rVV10 single point with band energies, 3 runs (18 atoms, 16 k-points): from 7 s (bands at 16 k-points) to 13 s (bands at 37 k-points) on 16 vCPUs (AMD EPYC), summing to 29 s.", "r²SCAN+rVV10+SOC single point with band energies (18 atoms, 16 k-points, bands at 9 k-points): 16 s on 16 vCPUs (AMD EPYC).", "Together these used 16 vCPU-minutes."]}}